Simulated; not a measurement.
{"formula": "LiAgPuCl6", "space_group": "P-31c", "property": "electric field gradients and quadrupole couplings", "method": {"name": "r²SCAN+U (U = 1 eV on Pu)", "program": "dft", "known_error": "In our tests on 74 crystals, none a known magnet or with a U, 83 quadrupole couplings lay typically 10% from the measured ones, but small ones can be far off, and in four salts with nearly degenerate d orbitals Fe's Mössbauer splittings were mostly 1.6 to 3 times too large."}, "notes": ["The gradients are for atoms at rest. Vzz is the tensor's principal value of largest size. A coupling is the size of eQVzz/h, for the isotope's tabulated quadrupole moment Q (Stone, IAEA, INDC(NDS)-0833, 2021).", "Spin–orbit coupling is left out, which can move the gradients at and beside Pu. In our tests it moved some heavy elements' by next to nothing, and Bi's in Bi₂Se₃ by over half.", "The remaining notes are on the crystal's structure and ground state.", "r²SCAN+U can choose the wrong magnetic order, or give one to a crystal that really has none."], "caution": "The crystal's structure or ground state is in some doubt; see the notes after the results.", "values": {"sites": {"Li": {"Vzz_1e21_V_per_m2": -0.015, "asymmetry": 0.57, "isotope": "7Li", "quadrupole_coupling_size_MHz": 0.015, "highest_NQR_line_MHz": 0.008}, "Ag": {"Vzz_1e21_V_per_m2": -0.59, "asymmetry": 0.23}, "Pu": {"Vzz_1e21_V_per_m2": null}, "Cl": {"Vzz_1e21_V_per_m2": 7.47, "asymmetry": 0.72, "isotope": "35Cl", "quadrupole_coupling_size_MHz": 14.8, "highest_NQR_line_MHz": 7.99}}}, "structure": {"cell": {"a": 6.579, "c": 11.992}, "sites": [["Li", "2c", "1/3", "2/3", 0.25], ["Ag", "2b", 0, 0, 0], ["Pu", "2d", "2/3", "1/3", 0.25], ["Cl", "12i", 0.0044, 0.3476, 0.1292]], "relaxed_in": "r²SCAN+U (U = 1 eV on Pu)", "starting_structure": "a calculated one from the Alexandria database"}, "ground_state": {"method": "r²SCAN+U", "program": "dft", "energy_above_hull_meV_per_atom": 0, "magnetic_order": "ferromagnetic", "kind_of_order_is_decided_in_this_method": false}, "notes_on_the_results": {"notes": ["In 10²¹ V/m², Vzz comes out as −23.4 (asymmetry 0.31) at Pu. That isn't given as a value, since the f shell may be partly filled, and this calculation can't be relied on for which of its orbitals are filled.", "By Löwdin's projections, Cl's p orbital along the axis of Vzz holds 1.74 electrons, and the two across it 1.85 each on average. These counts move charge from anions to cations, so they compare only between sites with like neighbours, and to about 0.03 electron. In our tests an imbalance of under 0.2 electron followed the gradient poorly.", "The gradients are those of the magnetic state, whose order, uneven filling of the orbitals or slight distortion can give a site a gradient or an asymmetry that the structure's symmetry forbids. Where it makes a site's atoms differ, the largest is given. Vzz runs from −6.22 to +7.47 at Cl. An NQR line leaves out the hyperfine field of that order, which would split it.", "The remaining notes are on the crystal's structure and ground state.", "The ground state's moments on plutonium are the spins alone, without the orbital moments that spin–orbit coupling brings. The real moments on plutonium, and their order, may be quite different, or they may vanish.", "The magnetic order is undecided, since the lowest states are too close to rank with confidence.", "An order of the f orbitals strains the crystal by up to 0.7% and shifts atoms by up to 0.06 Å, which is averaged out in the structure that is given.", "The electrons with a U may settle in several states, and this is the lowest that a search found in this cell."]}, "run_times": {"this_property": ["r²SCAN+U single point with electric field gradients (18 atoms, 128 k-points, spin-polarised): 2.2 min on 16 vCPUs (Intel Xeon).", "r²SCAN+U single point (18 atoms, 128 k-points, spin-polarised): 2.4 min on 16 vCPUs (Intel Xeon).", "Together these used 74 vCPU-minutes."]}}